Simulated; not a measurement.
{"formula": "Bi2Te3", "space_group": "R-3m", "property": "dielectric response", "method": {"name": "r²SCAN perturbation theory for the field, and r²SCAN+rVV10 finite displacements for the vibrations, at 0 K", "program": "dft", "known_error": "In our tests of r²SCAN on salts of Pb or Bi, without spin–orbit coupling, the static permittivity was typically 17% from the measured one and up to 68% (12 crystals), and the electronic permittivity was typically 26% too low where it was over 10 (6 crystals)."}, "notes": ["The indices and the reflectance, at normal incidence, hold well below the gap and above the vibrations, and the polarisability is by Clausius and Mossotti's relation. A single permittivity is a mean over directions, and the single index and the reflectance follow from the mean electronic permittivity. The principal indices are listed lowest first, and the birefringence is their spread.", "Tensors have x along a and y in the plane of a and b, and a Born tensor is that of the atom at its site's listed position, with a row for each direction of the field. An element's sites are numbered in the structure's order.", "The listed frequencies are harmonic, at Γ and transverse, with each degenerate set given once. Stability away from Γ wasn't calculated.", "The remaining notes are on the crystal's structure and ground state.", "The ground state's two gaps alone don't show whether spin–orbit coupling has inverted the bands.", "Without spin–orbit coupling, the gap in r²SCAN+rVV10 of a compound of Pb, Bi or Po can be far wider than the real one, as it is in PbTe and Bi₂Te₃.", "With spin–orbit coupling a gap in r²SCAN+rVV10 is usually too narrow, unless the bands are inverted, so it needn't be nearer the real one than the gap without."], "caution": "Some of these results are doubtful; see the notes after them.", "structure": {"cell": {"a": 4.393, "c": 31.47}, "sites": [["Bi", "6c", 0, 0, 0.3982], ["Te", "3a", 0, 0, 0], ["Te", "6c", 0, 0, 0.2141]], "relaxed_in": "r²SCAN+rVV10", "starting_structure": "a measured one from the Crystallography Open Database"}, "values": {"static_permittivity": 74.1, "electronic_permittivity": 24.2, "ionic_permittivity": 49.9, "refractive_index": 4.92, "principal_refractive_indices": [4.236, 5.233, 5.233], "birefringence": 0.997, "reflectance_below_the_gap": 0.439, "electronic_polarisability_Å3_per_formula_unit": 37.1, "static_permittivity_tensor": [[99.8, 0, 0], [0, 99.8, 0], [0, 0, 22.8]], "electronic_permittivity_tensor": [[27.4, 0, 0], [0, 27.4, 0], [0, 0, 17.9]], "born_charges_e": [{"site": "Bi", "mean": 5.96, "tensor": [[7.4, 0, 0], [0, 7.4, 0], [0, 0, 3.07]]}, {"site": "Te1", "mean": -5.33, "tensor": [[-5.88, 0, 0], [0, -5.88, 0], [0, 0, -4.24]]}, {"site": "Te2", "mean": -3.29, "tensor": [[-4.46, 0, 0], [0, -4.46, 0], [0, 0, -0.95]]}], "infrared_active_frequencies_cm-1": [65, 103, 110, 136], "permittivity_that_each_adds": [47.5, 0.76, 1.04, 0.56], "other_optical_frequencies_cm-1": [38, 61, 109, 146], "highest_polar_longitudinal_frequency_cm-1": 144}, "measured": ["The measured highest Raman-active phonon that isn't an LO mode is 134 cm⁻¹, by Raman scattering, on a single crystal (Richter et al., Physica Status Solidi B, 1977).", "The measured static permittivity is 75, along c, at 15 K, from far-infrared reflectivity, on a single crystal (Richter et al., Physica Status Solidi B, 1977).", "The measured static permittivity is 290, in the basal plane, at 15 K, from far-infrared reflectivity, on a single crystal (Richter et al., Physica Status Solidi B, 1977).", "The measured electronic permittivity is 50, along c (quoted by Richter et al., Physica Status Solidi B, 1977).", "The measured electronic permittivity is 85, in the basal plane (quoted by Richter et al., Physica Status Solidi B, 1977).", "A measured frequency includes anharmonicity, which a harmonic one leaves out, and a mode that the measurement doesn't see can lie higher.", "A static permittivity can change greatly with temperature where a phonon is soft.", "Measured: electronic permittivity 50 (along c).", "Measured: highest zone-centre phonon 137.6 cm⁻¹ (4 K, Raman scattering).", "Measured: highest zone-centre phonon 134 cm⁻¹ (tetradymite, Raman spectroscopy).", "Measured: refractive index 9.2.", "Measured: refractive index 9.2 (single crystal, at 11000 nm, 118 K, infrared).", "Measured: refractive index 9 (at 15000 nm).", "Measured: static permittivity 360 (in the basal plane, 298 K, from oscillator fit, free-carrier term separated, infrared reflectance)."], "ground_state": {"method": "r²SCAN+rVV10", "program": "dft", "energy_above_hull_meV_per_atom": 0, "magnetic_order": "none"}, "notes_on_the_results": {"notes": ["Of the 49.9 that the ions add to the mean permittivity, 47.5 comes from the vibration at 65 cm⁻¹ (kinetic energy 56% Te and 44% Bi). The polar vibrations' mean frequency, weighted by what each adds and taken over inverse squares, is 66 cm⁻¹.", "The lowest optical vibration's kinetic energy is 72% Bi and 28% Te, and the highest one's 54% Te and 46% Bi.", "Spin–orbit coupling more than halves the gap in r²SCAN+rVV10, so these values, which leave it out, may be far off.", "With so narrow a gap the electronic permittivity can be far off.", "The structure's symmetry forbids piezoelectricity.", "The remaining notes are on the crystal's structure and ground state.", "Learned potentials relaxed some other structures of this formula and put them higher, and DFT didn't calculate them, so one may still be lower."]}, "run_times": {"this_property": ["r²SCAN+rVV10 finite-difference Γ-point phonons with their ground state (5 atoms, 338 k-points): 82 s on 16 vCPUs (Intel Xeon).", "r²SCAN DFPT permittivity and Born charges with their ground state (5 atoms, 338 k-points, 4,096-point k-mesh for the field's response in a reduced basis): 35 min on 32 vCPUs (Intel Xeon).", "Together these used 19 vCPU-hours."]}}